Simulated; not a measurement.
{"step": "NO* → N* + O*", "face": "NiAl(110)", "about": "Part of a network of reactions for the thermal atomic layer deposition of NiAl on itself. The slab was cut from the crystal at rev-vdW-DF2's lattice (a = 2.881 Å), and is 6.2 Å thick, with its lowest 50% of atoms held and Al and Ni outermost. In rev-vdW-DF2 it had the lowest surface energy of 8 endings of 5 low-index faces that aren't polar, each in its smallest cell, at chemical potentials midway between those of the film's equilibria with its two neighbouring solids. In rev-vdW-DF2's tests of this slab with Cl, CO and an adatom, a finer k-mesh than the energies' moved an energy of adsorption by up to 0.02 eV (1.2%), a wider cell (where the site was the same) by 0.01 eV (1.1%), and more held layers by 0.04 eV (2.9%), where the percentages are of those energies' mean size.", "method": "Plane-wave PAW DFT in our DFT code. rev-vdW-DF2 made the structures and vibrations, from starts that learned potentials proposed, and r²SCAN+rVV10, optB88-vdW and RPBE are single points on those structures. optB88-vdW is close kin to rev-vdW-DF2, so their agreement shows little, and RPBE has no dispersion, so it binds large fragments too weakly. A star marks what is adsorbed. Each fragment is alone in its cell on a clean face, where a film that grows is crowded and rough. Energies are electronic, with no zero-point energy unless they say so. The slab is Al32Ni32, with its lowest 32 atoms held, in a cell of 0.94 nm² by 20 Å, with a dipole correction. Its k-mesh is 2×2 shifted for structures and 3×3 for energies, which are extrapolated from a Gaussian smearing of 0.2 eV. Each energy had a search for lower electronic states. rev-vdW-DF2's also tested for a magnet, and the other methods have spin only where it found one. Wavenumbers are with the slab held still, so by the reduced mass the stretch of a bond to one of its atoms is too low, by up to about half where that atom is much the lighter. Reactants and products are each at their lowest found, and apart, from runs that aren't among those timed here. Atoms count as bonded within 1.22 times the sum of their covalent radii plus 0.1 Å, and hollows of different stacking aren't told apart.", "search": "The learned potential PET-MAD began 18 scans and 40 guesses with the bonds half made, and refined the lowest, which it also tried at 24 other places. Another learned potential climbed from 32 copies of the lowest tops. DFT tried 2 of the lowest paths, and a lower one may exist. Moves between sites and conformers are taken to be faster than the step. One calculator jumped between all these structures, which is the likely cause of any warning on its trajectory's energy.", "known_errors": ["Against 15 barriers of small molecules on Ru, Rh, Ir and NiAl, derived from measurements (three are those of functionals that match molecular beams, one of them RPBE), the mean absolute error was 0.41 eV (46% of the mean size) in rev-vdW-DF2, 0.50 (55%) in r²SCAN+rVV10, 0.35 (39%) in optB88-vdW and 0.16 (18%) in RPBE. On average rev-vdW-DF2 put the 7 from the gas 0.56 eV (77%) too low, the 5 splittings on the surface 0.29 eV (31%) too low and the 3 recombinations 0.28 eV (22%) too high. In rev-vdW-DF2, 29 differences between them of over 0.2 eV (0.87 on average) were 58% off, and 86% had the right sign. So rev-vdW-DF2 missed our pass mark (0.2 eV and 25%, with differences under 50% off and 85% right in sign). RPBE met it. Trends between faces are barely tested. No measured case had a halogen, a precursor or a large ligand, or was on Mo or a silicide.", "A random 162 steps were searched again on PET-MAD alone, about three times as hard and from another seed. In rev-vdW-DF2 its top was over 0.1 eV lower (about 14% of a typical barrier) in 24, and that much higher in 11. Only 10 of the lower ones were converged saddles that lead to the products, and those were at most 0.5 eV lower.", "As a test of the program alone, VASP made r²SCAN+rVV10 single points on the same structures for 1099 steps of smaller fragments without spin. Its barriers differed from our DFT code's by a mean 0.004 eV (0.6% of their mean size), and by at most 0.03."], "outcome": "The top is a saddle that was converged on DFT's forces, with a negative curvature along its mode. DFT relaxations from its two sides gave the structures before and after it. Those could stop at 0.05 eV/Å, so either may be a shelf and no true minimum.", "top_above_the_reactants_eV": {"rev-vdW-DF2": 0.24, "r²SCAN+rVV10": 0.28, "optB88-vdW": 0.19, "RPBE": 0.35, "range": "0.16 eV, 60% of their mean size (0.09 eV without RPBE)"}, "reaction_energy_eV": {"rev-vdW-DF2": -2.55, "r²SCAN+rVV10": -2.72, "optB88-vdW": -2.67, "RPBE": -2.45, "range": "0.27 eV, 10% of their mean size (0.17 eV without RPBE)", "signs": "agree"}, "rates": {"about": "By transition-state theory, at kT/h over the highest in free energy of the top and the two sides, with no tunnelling, diffusion or count of equivalent paths. Where two fragments meet, a constant is per site, and is to be multiplied by both coverages. The adsorbate's atoms vibrate harmonically on a rigid slab, with imaginary modes and those under 50 cm⁻¹ raised to that, which understates the entropy of what is loosely bound.", "°C": [200, 300, 400], "forward": {"rev-vdW-DF2_zero_point_change_to_the_top_eV": -0.03, "rev-vdW-DF2_prefactor_over_the_top_at_300_°C_per_s": "4.2e+12", "log10_rate_constant_per_s": {"rev-vdW-DF2": [10.4, 10.8, 11.1], "r²SCAN+rVV10": [9.9, 10.4, 10.8], "optB88-vdW": [10.9, 11.2, 11.5], "RPBE": [9.2, 9.8, 10.2], "range": [1.7, 1.4, 1.3], "range_without_RPBE": [1.0, 0.8, 0.7]}}, "backward": {"rev-vdW-DF2_zero_point_change_to_the_top_eV": -0.04, "rev-vdW-DF2_prefactor_over_the_top_at_300_°C_per_s": "1.1e+13", "log10_rate_constant_per_s": {"rev-vdW-DF2": [-16.3, -11.2, -7.5], "r²SCAN+rVV10": [-18.5, -13.0, -9.1], "optB88-vdW": [-17.1, -11.8, -8.1], "RPBE": [-16.5, -11.3, -7.6], "range": [2.2, 1.8, 1.6], "range_without_RPBE": [2.2, 1.8, 1.6]}}}, "in_rev-vdW-DF2": {"apart": {"NO*": "N to 3 Al and 2 Ni; O to 1 Al", "N*": "N to 3 Al and 2 Ni", "O*": "O to 2 Al and 1 Ni"}, "along_the_path": {"before": {"eV_against_the_top_on_the_structures_mesh": -0.26, "parting_N1–O2_Å": 1.44, "bonded": "N to 3 Al and 2 Ni; O to 1 Al"}, "top": {"eV_against_the_top_on_the_structures_mesh": 0.0, "parting_N1–O2_Å": 1.76, "bonded": "N to 3 Al and 2 Ni; O to 1 Al and 1 Ni"}, "after": {"eV_against_the_top_on_the_structures_mesh": -2.89, "parting_N1–O2_Å": 3.05, "bonded": "N to 3 Al and 2 Ni; O to 2 Al and 1 Ni"}}, "at_the_top": {"bonds_to_the_slab_Å": {"N1–Ni(s)": [1.83, 1.9], "N1–Al(s)": [1.91, 2.15, 2.44], "O2–Al(s)": [1.81], "O2–Ni(s)": [2.05]}, "bader_charge_e": -2.32, "bader_charges_e": {"N1": -1.34, "O2": -0.97}, "work_function_eV": {"clean": 4.89, "with_it": 5.01}, "d_band_centre_of_the_bonded_atoms_when_clean_eV": -1.53, "largest_move_of_a_slab_atom_Å": 0.42, "wavenumbers_cm-1": "421i 193 274 461 510 588", "structure_Å": "N1 0.00 0.00 0.18; O2 0.60 -1.22 1.29; Al(s) 0.22 -0.23 -1.95; Al(s) -1.59 1.04 0.09; Al(s) 1.95 -1.47 0.12; Ni(s) 1.26 1.30 -0.10; Ni(s) -0.86 -1.68 -0.07"}}, "run_times": ["a search for a fragment's poses with the learned potential PET-MAD (66 atoms): 117 s on 16 vCPUs (AMD EPYC).", "a search for a step's saddles with the learned potential PET-MAD (66 atoms): 791 s on 16 vCPUs (AMD EPYC).", "rev-vdW-DF2 search for a saddle and its ends in our DFT code, with the learned potential PET-MAD choosing the steps (66 atoms): 507 s on 16 vCPUs (AMD EPYC).", "rev-vdW-DF2 relaxation of a slab in our DFT code (64 atoms): 23 s on 16 vCPUs (AMD EPYC).", "rev-vdW-DF2 single point on a slab in our DFT code, with a search for lower electronic states, 3 runs (64 to 66 atoms): 11 to 190 s each on 16 vCPUs (AMD EPYC).", "r²SCAN+rVV10 single point on a slab in our DFT code, with a search for lower electronic states, 2 runs (64 to 66 atoms): 55 to 99 s each on 16 vCPUs (AMD EPYC).", "optB88-vdW single point on a slab in our DFT code, with a search for lower electronic states, 2 runs (64 to 66 atoms): 19 to 34 s each on 16 vCPUs (AMD EPYC).", "RPBE single point on a slab in our DFT code, with a search for lower electronic states, 2 runs (64 to 66 atoms): 16 to 25 s each on 16 vCPUs (AMD EPYC).", "searches for saddles and their ends with a learned potential, and not DFT (66 atoms): 23 s on one shared H100.", "rev-vdW-DF2 force constants of an adsorbate by finite differences in our DFT code (66 atoms): 120 s on 16 vCPUs (AMD EPYC)."]}